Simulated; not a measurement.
{"formula": "PtSn", "space_group": "P6_3/mmc", "property": "electron–phonon coupling and superconductivity", "method": {"name": "Harmonic phonons and their coupling to the electrons by linear response in r²SCAN, without spin–orbit coupling, and then the isotropic Eliashberg equations, with an assumed μ* of 0.13, the conventional value (arXiv:cond-mat/9604124), which we take at the phonons' root mean square energy", "program": "dft", "known_error": "In our tests on 39 superconductors it gave 0.3 to 5.5 times the measured transition temperature, and typically 1.3 times, on 20 its λ was typically 1.5 times the value inferred from experiment, and a few metals that hardly superconduct, or don't, got transitions of up to 12 K."}, "notes": ["The mesh of phonons stands for a supercell 12 Å wide. The electrons' smearing of 0.4 eV, with which the phonons were calculated, can hide a weak charge-density wave. For the sums over the Fermi surface, the phonons and their coupling were interpolated onto a much denser mesh.", "The anisotropic transition temperature is from equations that let the gap vary over the Fermi surface, and follow the density of states away from the Fermi level.", "Spin–orbit coupling is left out, which may matter with Pt.", "A transition temperature of zero means that none was found down to 0.1 K."], "caution": "Some of these results are doubtful; see the notes after them.", "structure": {"cell": {"a": 4.137, "c": 5.475}, "sites": [["Pt", "2a", 0, 0, 0], ["Sn", "2c", "1/3", "2/3", 0.25]], "relaxed_in": "r²SCAN", "starting_structure": "a measured one from the Crystallography Open Database"}, "values": {"electron_phonon_coupling_lambda": 0.37, "lambda_by_the_element_that_moves": {"Pt": 0.22, "Sn": 0.15}, "three_lowest_branches_share_of_lambda_percent": 51, "most_strongly_coupled_share_of_the_zone_that_gives_half_of_lambda_percent": 43, "superconducting_temperature_K": 0.0, "superconducting_temperature_at_other_mu_star_K": {"0.10": 0.26, "0.16": 0}, "superconducting_temperature_anisotropic_K": 0.12, "sommerfeld_coefficient_with_phonon_enhancement_mJ_per_K2_per_mol_of_formula_units": 2.2, "states_of_both_spins_at_fermi_level_per_eV_per_atom": 0.34, "plasma_energy_eV": 7.4, "root_mean_square_fermi_speed_1e6_m_per_s": 1.12, "coupling_weighted_logarithmic_mean_phonon_energy_meV": 10, "coupling_weighted_root_mean_square_phonon_energy_meV": 12, "lambda_times_mean_square_phonon_energy_meV2": 55, "phonon_energy_below_which_half_of_lambda_lies_meV": 8.8, "highest_phonon_energy_meV": 25}, "measured": ["Measured: superconducting temperature 0.37 K (B8_1)."], "ground_state": {"method": "r²SCAN", "program": "dft", "energy_above_hull_meV_per_atom": 0, "magnetic_order": "none"}, "notes_on_the_results": {"notes": ["With an eighth of the points on the mesh for the Fermi surface, λ comes out 2% higher. The full mesh's density of states is within 3% of the converged one. The phonons' own mesh wasn't refined. The phonons were calculated directly at none of the wavevectors that would double the primitive cell, so an instability there could be missed."]}, "run_times": {"this_property": ["r²SCAN single point (4 atoms, 180 k-points): 3 s on 4 vCPUs (Intel Xeon 6975P-C).", "r²SCAN relaxation, 2 runs (4 atoms, 3 steps): 5 s (567 k-points) and 11 s (3,072 k-points) on 4 vCPUs (AMD EPYC).", "r²SCAN DFPT electron–phonon coupling with its ground state, Boltzmann resistivity and Eliashberg equations (4 atoms, 9×9×9 k-mesh, 3×3×3 q-mesh, 20×20×20 fine k- and q-mesh): 47 min on 16 vCPUs (Intel Xeon).", "Together these used 13 vCPU-hours."]}}